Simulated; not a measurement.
{"material": "amorphous As₃₉Sb₇Se₅₄", "family": "chalcogenide glasses", "design": {"Ge": 0, "As": 39, "Sb": 7, "Si": 0, "Ga": 0, "chalcogens": {"Se": 100}}, "nominal_atomic_percent": {"As": 39, "Sb": 7, "Se": 54.0}, "method": "One small cell of this glass, which a learned potential quenched from the melt. r²SCAN-D3 in the DFT code relaxed the atoms without spin, in a cell whose volume the potential had set, and HSE06 was run on the result. A gap lies between a cell's highest filled and lowest empty levels at Γ. The gap without tail states leaves about four orbitals per hundred atoms out of each band. The formation energy is from the elements' crystals, with no correction. The quench is many orders of magnitude faster than any real melt's, and the glass has no hydrogen or pores, so a deposited film may be denser or lighter. This composition may crystallise or unmix when it is really melted. In tests r²SCAN-D3 lowered the potential's resting cells by 20 to 75 meV/atom, so the potential's structures are approximate. No glass with Sb and without Ge was compared with measurements. In such selenides this potential has given Sb four Se at 2.72 Å, where measured Ge–Ga–Sb–Se glasses have three at 2.58 Å, so this network may be its artefact.", "check_against_measurements": "None of these values has been checked against measurements.", "atoms_in_the_cell": {"As": 31, "Sb": 5, "Se": 43}, "shows_crystalline_order": false, "formation_energy_ev_per_atom": -0.039, "r2scan_gap_ev": 1.061, "r2scan_gap_without_tail_states_ev": 1.529, "hse06_gap_ev": 1.423, "hse06_gap_without_tail_states_ev": 1.982, "relaxation": {"converged": true, "steps": 18, "energy_change_ev": -2.77, "largest_force_left_ev_per_angstrom": 0.037}, "structure_from_the_learned_potential": {"cubic_cell_side_angstrom": 13.357, "positions_angstrom": {"As": [[12.667, 7.253, 2.164], [12.005, 2.93, 8.844], [2.793, 13.148, 6.738], [12.453, 11.329, 8.859], [10.604, 8.337, 5.603], [6.455, 5.199, 10.109], [10.664, 0.112, 10.905], [2.996, 3.087, 6.922], [11.663, 10.092, 4.13], [11.135, 5.063, 7.71], [13.17, 11.058, 12.565], [0.469, 4.604, 0.006], [10.649, 1.813, 4.452], [8.127, 4.12, 8.498], [4.661, 2.363, 11.073], [8.963, 4.972, 4.84], [5.29, 3.531, 13.178], [2.405, 12.862, 10.428], [4.002, 8.644, 1.965], [4.027, 4.485, 9.895], [11.329, 4.069, 2.285], [8.854, 11.42, 5.377], [7.424, 13.256, 11.529], [6.747, 10.43, 0.723], [2.404, 10.219, 8.108], [7.638, 1.446, 6.146], [12.662, 12.705, 2.242], [10.267, 10.062, 1.964], [0.087, 6.319, 9.486], [0.164, 2.978, 1.885], [8.563, 7.774, 4.252]], "Sb": [[2.751, 2.016, 3.527], [8.401, 2.62, 1.596], [2.846, 5.965, 4.39], [4.159, 8.189, 10.6], [3.046, 12.299, 0.642]], "Se": [[12.634, 1.196, 0.581], [2.49, 1.609, 11.731], [0.434, 3.976, 10.089], [6.088, 1.527, 0.892], [1.94, 10.106, 13.218], [6.712, 2.212, 8.266], [7.266, 4.216, 3.385], [4.182, 5.08, 6.452], [12.354, 5.544, 3.89], [9.521, 7.782, 2.054], [3.017, 7.899, 8.243], [1.405, 6.506, 1.188], [9.012, 0.612, 3.169], [1.628, 12.384, 2.836], [0.4, 0.032, 9.176], [9.484, 9.821, 7.104], [6.043, 11.242, 11.916], [9.981, 1.299, 6.724], [3.59, 10.959, 6.116], [3.406, 5.902, 11.694], [8.794, 12.577, 9.651], [0.224, 10.164, 7.05], [7.331, 4.469, 12.253], [10.377, 2.54, 10.621], [13.244, 9.788, 10.519], [1.225, 3.106, 5.337], [4.074, 0.05, 8.78], [5.889, 8.184, 0.517], [13.305, 5.954, 7.108], [0.305, 8.859, 3.688], [11.492, 5.219, 0.132], [4.73, 7.782, 4.081], [9.374, 13.084, 12.945], [12.467, 0.248, 4.469], [11.04, 6.405, 9.692], [3.898, 4.23, 2.791], [7.521, 5.561, 6.655], [6.978, 12.503, 6.451], [4.822, 11.056, 2.239], [11.687, 9.379, 0.152], [4.381, 1.371, 5.578], [7.373, 9.963, 4.139], [6.578, 7.557, 9.826]]}}, "structure_relaxed_by_dft": {"cubic_cell_side_angstrom": 13.357, "positions_angstrom": {"As": [[12.488, 7.033, 1.746], [12.11, 2.929, 8.921], [3.138, 13.23, 6.958], [12.547, 11.997, 8.733], [10.439, 8.212, 5.581], [6.782, 5.584, 10.181], [10.552, 0.155, 10.864], [3.128, 3.226, 7.107], [11.447, 9.866, 4.03], [11.064, 4.971, 7.828], [12.77, 10.821, 12.491], [0.83, 4.275, 0.103], [10.837, 1.928, 4.661], [8.144, 4.335, 8.389], [5.017, 2.359, 11.243], [8.966, 5.059, 4.694], [5.606, 3.414, 0.022], [2.728, 12.846, 10.506], [3.561, 8.758, 2.026], [4.614, 4.4, 9.838], [11.383, 3.729, 2.229], [9.107, 11.637, 5.472], [7.431, 0.149, 11.814], [6.357, 10.435, 0.715], [2.262, 10.411, 7.983], [7.732, 1.529, 6.161], [12.609, 12.5, 2.723], [9.916, 9.891, 2.059], [13.264, 6.418, 9.727], [0.299, 2.759, 2.08], [8.475, 7.463, 4.228]], "Sb": [[2.389, 1.955, 3.789], [8.529, 2.532, 1.559], [2.593, 5.824, 4.309], [3.955, 8.185, 10.112], [2.569, 12.509, 1.121]], "Se": [[13.299, 0.723, 0.81], [2.801, 1.596, 11.793], [0.489, 4.071, 10.147], [6.207, 1.299, 1.191], [1.845, 10.539, 12.975], [6.818, 2.323, 8.282], [7.304, 4.265, 3.136], [4.014, 5.291, 6.481], [12.307, 5.368, 3.677], [9.315, 7.562, 1.974], [2.553, 8.065, 7.868], [1.424, 6.421, 1.114], [9.38, 0.563, 3.404], [1.476, 11.754, 3.361], [0.763, 0.365, 9.42], [9.202, 9.732, 6.973], [5.863, 11.589, 12.059], [10.026, 1.387, 6.899], [3.773, 11.053, 6.164], [3.417, 5.928, 11.285], [8.597, 12.644, 9.809], [0.176, 10.792, 6.875], [7.756, 3.836, 12.5], [10.388, 2.594, 10.578], [12.954, 10.131, 10.176], [1.156, 3.267, 5.666], [4.515, 13.349, 8.925], [5.18, 8.391, 0.215], [13.15, 6.156, 7.348], [0.011, 8.667, 3.293], [11.798, 4.586, 13.316], [4.555, 7.57, 3.843], [9.503, 13.205, 13.066], [12.767, 0.439, 4.694], [10.845, 6.274, 9.832], [3.729, 3.951, 2.879], [7.455, 5.65, 6.502], [7.081, 12.539, 6.389], [4.608, 10.99, 2.431], [11.853, 8.747, 13.009], [4.439, 1.498, 5.683], [8.049, 10.682, 3.472], [6.114, 7.546, 8.878]]}}, "run_times": ["a learned potential's quench at 0.5 K/ps in LAMMPS, 4 melts to a run, 4 runs (400 atoms): 5,578 to 5,833 s each on 4 vCPUs (AMD EPYC).", "a learned potential's quench of 6 small cells in LAMMPS (82 atoms): 216 s on 4 vCPUs (AMD EPYC).", "r²SCAN-D3 relaxation, 6 runs (79 to 82 atoms): 150 to 510 s each on 16 vCPUs (AMD EPYC, Intel Xeon).", "r²SCAN-D3 single point, 6 runs (79 to 82 atoms): 8 to 34 s each on 16 vCPUs (AMD EPYC, Intel Xeon).", "HSE06 single point, 6 runs (79 to 82 atoms): 27 to 95 s each on 16 vCPUs (AMD EPYC, Intel Xeon)."]}